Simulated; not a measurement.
{"material": "amorphous In₄₇Zn₃₀W₁₄Sn₉ oxide", "family": "amorphous oxide semiconductors", "design": {"base": "In", "second": "Sn", "second_percent": 9, "third": "W", "third_percent": 14, "fourth": "Zn", "fourth_percent": 30}, "nominal_atomic_percent": {"In": 18.04, "O": 61.61, "Sn": 3.45, "W": 5.37, "Zn": 11.52}, "method": "One cell of this glass, which learned potentials quenched from the melt and DFT then relaxed. One cell's values scatter about the glass's. Springs kept the hot anions from pairing. So fast a quench leaves more disorder than a real glass has, and the composition may really crystallise or unmix. VASP then calculated the cells in r²SCAN+rVV10 at one k-point, without spin. A cell counts as relaxed if no force is over 0.15 eV/Å. A learned potential proposes how the ions follow a strain or a field, and directions in which it slides are pinned. That can leave one cell's modulus a fifth too high. The moduli are Voigt's averages, an upper bound. Neighbours are counted within 1.32 times the cation's usual distance to its three nearest anions, and their means are over the cations. The mean bond length averages each kind of bond's median. The formation energy is from the elements' crystals and molecules, whose runs had their own cutoff and k-meshes, with no correction. The electrons' responses are plain r²SCAN's. ε∞ is from our DFT code, by perturbation theory on a 3×3×3 mesh, with the cells as VASP had relaxed them. The ions' part of κ is VASP's, with Born charges from a finite field at one k-point. The spectrum is VASP's, of independent electrons on a 3×3×3 mesh, with the empty bands raised by HSE06's shift. Tauc's line is fitted where α is 30,000 to 200,000 per cm, and no gap is given where it ends well below the cells' lowest transitions. The index is at 633 nm, from our DFT code's ε∞, with that spectrum's dispersion.", "check_against_measurements": {"summary": "Against measurements on dense films and bulk glasses of oxides and oxynitrides, this method's mean error, and its root-mean-square error in a change, were: density 1% low and 5% (45 cases); Young's modulus 18% low and 21% (29 cases); index 1% high and 3% (34 cases); dielectric constant κ 3% low and 37% (76 cases); Tauc gap 13% low and 23% (31 cases, and 1 with no value). Over amorphous materials of all sorts, they were 1% high and 2% for 50 bond lengths, and 1% high and 13% for 53 coordination numbers. No formation energy or thermal conductivity was compared. Those cases had ε∞ from VASP's finite field at one k-point, so the index and κ with our DFT code's ε∞ haven't been compared with measurements.", "properties": {"density": {"bar": "met", "least_change_taken_as_resolved": "12%"}, "Young's modulus": {"bar": "missed, with an error in a change of 21% (23% among films), against a bar of 11% and 64% for predicting no change", "least_change_taken_as_resolved": "26%"}, "refractive index": {"bar": "missed, with an error in a change of 4.1% among films, against a bar of 3.5% and 19% for predicting no change", "least_change_taken_as_resolved": "7%"}, "dielectric constant κ": {"bar": "missed, with an error in a change of 37% (45% among films), against a bar of 15% and 90% for predicting no change", "least_change_taken_as_resolved": "57%"}, "mean bond length": {"bar": "missed, with an error in a change of 2.7% among films, against a bar of 2% and 22% for predicting no change", "least_change_taken_as_resolved": "4%"}, "mean coordination number": {"bar": "missed, with an error in a change of 13% (15% among films), against a bar of 10% and 69% for predicting no change", "least_change_taken_as_resolved": "17%"}}}, "atoms_in_the_cell": {"In": 18, "O": 61, "Sn": 4, "W": 5, "Zn": 11}, "density_g_per_cm3": 6.51, "youngs_modulus_gpa": 78.963, "mean_coordination": 5.053, "mean_bond_length_angstrom": 2.052, "formation_energy_ev_per_atom": -1.81, "static_dielectric_constant": 16.336, "refractive_index": 2.111, "tauc_gap_ev": 2.815, "bulk_modulus_gpa": 80.479, "shear_modulus_gpa": 29.541, "electronic_dielectric_constant": 4.227, "hse06_gap_between_levels_at_gamma_ev": 2.564, "failures": [], "structure_from_the_learned_potential": {"cubic_cell_side_angstrom": 10.983, "positions_angstrom": {"In": [[2.155, 9.252, 2.6], [7.955, 2.896, 10.111], [6.86, 7.614, 9.926], [6.35, 2.275, 3.731], [8.318, 5.384, 3.116], [3.533, 1.973, 9.075], [7.896, 10.335, 4.775], [9.282, 4.493, 7.691], [0.9, 1.833, 7.296], [6.324, 10.892, 9.819], [5.756, 4.743, 8.518], [9.721, 10.809, 10.373], [9.805, 5.612, 0.132], [2.975, 7.325, 5.184], [4.498, 10.081, 7.375], [10.221, 7.901, 8.51], [3.789, 2.138, 6.004], [4.882, 6.906, 2.27]], "O": [[0.586, 0.5, 5.64], [0.019, 8.182, 4.395], [3.334, 0.223, 10.37], [1.707, 5.951, 5.982], [2.809, 0.87, 7.441], [2.717, 2.046, 4.147], [5.706, 10.959, 0.779], [9.341, 4.105, 1.621], [7.627, 6.528, 4.716], [3.905, 5.476, 1.054], [2.3, 9.364, 4.812], [8.803, 6.817, 9.759], [9.153, 9.595, 8.756], [3.298, 0.061, 2.582], [2.133, 2.048, 1.337], [0.759, 8.89, 7.084], [9.765, 3.964, 9.733], [5.204, 6.465, 9.472], [8.22, 3.318, 3.781], [2.423, 6.016, 8.968], [0.819, 10.737, 10.669], [4.766, 0.204, 5.685], [6.313, 7.891, 0.923], [10.201, 1.696, 0.683], [5.008, 8.863, 2.984], [7.608, 2.121, 1.307], [0.738, 10.908, 3.036], [0.403, 8.484, 1.74], [4.194, 3.626, 7.835], [6.434, 0.2, 3.456], [9.423, 6.728, 1.922], [6.717, 8.876, 5.853], [0.125, 2.675, 3.241], [2.476, 7.128, 3.076], [7.46, 3.51, 8.03], [8.08, 8.999, 3.224], [2.921, 8.759, 0.618], [3.1, 9.187, 8.714], [8.393, 9.819, 0.675], [10.703, 5.428, 3.985], [0.803, 5.619, 0.831], [9.111, 1.018, 3.406], [8.046, 0.966, 9.631], [6.587, 6.199, 7.149], [6.003, 9.18, 8.823], [8.077, 0.998, 6.175], [4.377, 7.923, 6.67], [1.655, 3.014, 9.071], [4.919, 6.565, 4.538], [5.679, 2.882, 5.542], [2.003, 3.322, 6.255], [5.42, 0.977, 8.283], [6.319, 5.219, 2.375], [10.433, 1.192, 8.618], [9.907, 6.357, 7.184], [0.847, 8.253, 9.812], [6.71, 4.446, 10.534], [9.603, 9.803, 5.857], [10.296, 3.307, 6.307], [4.913, 2.606, 2.3], [4.618, 2.63, 10.752]], "Sn": [[5.348, 4.113, 0.995], [4.057, 1.134, 1.065], [0.507, 6.648, 2.558], [6.673, 9.617, 1.936]], "W": [[0.46, 9.654, 5.527], [9.196, 2.304, 2.107], [1.524, 1.541, 2.96], [2.086, 9.509, 10.221], [6.259, 7.157, 5.684]], "Zn": [[9.163, 0.1, 7.533], [0.778, 4.186, 5.075], [6.586, 1.956, 7.022], [0.202, 2.481, 10.114], [2.36, 4.647, 7.673], [2.438, 5.698, 10.798], [10.87, 6.644, 5.596], [9.515, 8.789, 1.955], [3.771, 7.282, 8.466], [4.55, 10.42, 4.024], [9.25, 2.211, 5.143]]}}, "structure_relaxed_by_dft": {"cubic_cell_side_angstrom": 10.956, "positions_angstrom": {"In": [[2.161, 9.233, 2.583], [7.968, 2.894, 10.097], [6.804, 7.538, 9.915], [6.35, 2.271, 3.727], [8.313, 5.381, 3.108], [3.544, 1.953, 9.042], [7.868, 10.316, 4.759], [9.257, 4.492, 7.672], [0.902, 1.844, 7.275], [6.381, 10.819, 9.801], [5.743, 4.713, 8.519], [9.715, 10.782, 10.355], [9.791, 5.593, 0.12], [2.954, 7.312, 5.172], [4.51, 10.05, 7.361], [10.189, 7.886, 8.493], [3.791, 2.146, 5.981], [4.836, 6.88, 2.284]], "O": [[0.549, 0.532, 5.614], [0.054, 8.162, 4.366], [3.311, 0.223, 10.344], [1.665, 5.95, 5.963], [2.802, 0.857, 7.407], [2.706, 2.038, 4.131], [5.675, 10.912, 0.764], [9.302, 4.098, 1.6], [7.608, 6.496, 4.726], [3.881, 5.431, 1.069], [2.311, 9.362, 4.808], [8.768, 6.785, 9.725], [9.107, 9.574, 8.743], [3.268, 0.084, 2.565], [2.126, 2.06, 1.308], [0.763, 8.916, 7.08], [9.773, 3.954, 9.69], [5.127, 6.407, 9.487], [8.225, 3.31, 3.77], [2.36, 6.011, 8.927], [0.826, 10.721, 10.677], [4.787, 0.221, 5.683], [6.267, 7.849, 0.937], [10.185, 1.694, 0.687], [4.946, 8.85, 2.985], [7.59, 2.105, 1.296], [0.735, 10.874, 3.041], [0.405, 8.485, 1.714], [4.185, 3.614, 7.804], [6.403, 0.196, 3.437], [9.397, 6.727, 1.897], [6.68, 8.871, 5.837], [0.11, 2.673, 3.234], [2.478, 7.106, 3.062], [7.446, 3.5, 8.018], [8.052, 8.963, 3.215], [2.951, 8.718, 0.614], [3.095, 9.168, 8.689], [8.342, 9.815, 0.669], [10.66, 5.418, 3.953], [0.812, 5.605, 0.826], [9.077, 0.991, 3.408], [8.06, 0.97, 9.589], [6.572, 6.209, 7.187], [5.989, 9.118, 8.804], [8.064, 0.998, 6.155], [4.367, 7.9, 6.651], [1.677, 3.007, 9.052], [4.902, 6.528, 4.546], [5.683, 2.895, 5.532], [2.008, 3.317, 6.222], [5.429, 0.948, 8.289], [6.309, 5.208, 2.382], [10.44, 1.167, 8.604], [9.844, 6.364, 7.153], [0.836, 8.24, 9.795], [6.727, 4.457, 10.522], [9.577, 9.754, 5.826], [10.282, 3.318, 6.298], [4.917, 2.6, 2.292], [4.639, 2.629, 10.707]], "Sn": [[5.355, 4.103, 0.994], [4.061, 1.139, 1.053], [0.5, 6.652, 2.537], [6.63, 9.58, 1.939]], "W": [[0.462, 9.654, 5.505], [9.177, 2.299, 2.119], [1.517, 1.539, 2.934], [2.094, 9.49, 10.205], [6.239, 7.14, 5.695]], "Zn": [[9.137, 0.111, 7.524], [0.787, 4.213, 5.066], [6.573, 1.941, 7.018], [0.247, 2.46, 10.12], [2.348, 4.636, 7.646], [2.449, 5.671, 10.755], [10.778, 6.639, 5.555], [9.486, 8.785, 1.942], [3.737, 7.262, 8.446], [4.512, 10.417, 4.028], [9.28, 2.188, 5.129]]}}, "run_times": ["r²SCAN response to a field in our DFT code, 3 runs (99 to 101 atoms): 33 to 36 s each on one H100."]}